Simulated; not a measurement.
{"formula": "Cs5K3Cl8", "space_group": "R-3m", "property": "spin–orbit splittings at the band edges", "method": {"name": "r²SCAN with spin–orbit coupling", "program": "dft", "known_error": "In our tests on 11 semiconductors with no atom heavier than tellurium, r²SCAN's split-off energies were typically 5% under the measured ones (in Carrier and Wei, arXiv:cond-mat/0403409), while its gaps are usually too narrow, and its spin splittings have had only one test against measurement (Sakano et al., arXiv:1205.3005)."}, "notes": ["The bands, and so the gap, were made self-consistent with spin–orbit coupling, with no atom moved.", "The crystal has an inversion, which with time reversal keeps every level twofold, so no band's spins are split.", "The remaining notes are on the crystal's structure and ground state.", "The gap of a halide in r²SCAN+rVV10 is typically 25 to 35% too narrow, by our tests."], "caution": "Some of these results are doubtful; see the notes after them.", "values": {"r²SCAN_gap_without_the_coupling_eV": 5.46, "r²SCAN_gap_with_the_coupling_eV": 5.39, "valence_top_at": "Γ", "conduction_bottom_at": "Γ", "valence_spin_splitting_meV": 0, "valence_spin_splitting_coefficient_α_eV_Å": 0, "conduction_spin_splitting_meV": 0, "conduction_spin_splitting_coefficient_α_eV_Å": 0}, "structure": {"cell": {"a": 9.399, "c": 23.323}, "sites": [["Cs", "3a", 0, 0, 0], ["Cs", "3b", 0, 0, 0.5], ["Cs", "9d", 0.5, 0, 0.5], ["K", "9e", 0.5, 0, 0], ["Cl", "6c", 0, 0, 0.259], ["Cl", "18h", 0.1597, 0.8403, 0.5902]], "relaxed_in": "r²SCAN+rVV10", "starting_structure": "a calculated one from the Alexandria database"}, "ground_state": {"method": "r²SCAN+rVV10", "program": "dft", "energy_above_hull_meV_per_atom": 43, "magnetic_order": "none"}, "notes_on_the_results": {"notes": ["Without the coupling, the valence edge at Γ has three levels within 5.0 meV. With it, the second pair of levels there lies 2.9 meV lower than the first, and the third 179 meV lower. The closest fit to one threefold level has a split-off energy of 177 meV. That doesn't count as a value, since without the coupling another level lies only 155 meV beyond them, and may be among those pairs.", "Without the coupling, the conduction edge isn't a threefold level that lies clear of the other bands, so it gets no split-off energy."]}, "run_times": {"this_property": ["r²SCAN single point, 2 runs (16 atoms): 13 s (16 k-points) and 18 s (4×4×4 k-mesh) on 4 vCPUs (Intel Xeon).", "r²SCAN single point with band energies (16 atoms, 16 k-points, bands at 26 k-points): 10 s on 16 vCPUs (Intel Xeon).", "r²SCAN single point with band energies, 3 runs (16 atoms, 16 k-points): from 9 s (bands at 4 k-points) to 25 s (bands at 15 k-points) on 4 vCPUs (Intel Xeon), summing to 45 s.", "r²SCAN+SOC single point with band energies (16 atoms, 16 k-points, with a search for the band edges over many further k-points): 18 s on 16 vCPUs (Intel Xeon).", "Together these used 13 vCPU-minutes."]}}